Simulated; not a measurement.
{"title": "Selective deposition: binding and first reactions of BuSH [butanethiol] on bare Cu(110)", "notation": "A star marks what is bound to the surface.", "series": [{"series": "Selective deposition: BuSH [butanethiol] on each surface", "what_changes": "the surface"}, {"series": "Selective deposition: each inhibitor on bare Cu(110)", "what_changes": "the inhibitor"}], "method": {"slab": "The slab was cut from the bulk crystal, with 6 atomic layers. The lowest 2 are held at the bulk's places. For this record DFT relaxed all but the 24 held atoms of the slab's 72 (Cu₇₂), in a periodic cell of 10.07 by 10.68 Å at 90° (1.08 nm²) that is 27.5 Å high.", "dft": "Plane-wave PAW DFT, with a cutoff of 510 eV (around which the plane waves fade out), a 4×4 mesh of k-points shifted from Γ by 0.5 and 0.5 of a step, Gaussian smearing of 0.2 eV and a dipole correction. Each gas is one molecule in a box, at the same cutoff. Structures were converged on r²SCAN+rVV10's own forces, to 0.03 eV/Å unless a doubt says otherwise, by our optimiser, in which a learned potential only chooses the next point. Each energy is then a single point with a search for lower electronic states, magnetic ones included. The values in optB88-vdW, rev-vdW-DF2 and RPBE are such single points on r²SCAN+rVV10's structures, and not those methods' own minima or saddles. RPBE has no dispersion term, so can put a state that dispersion binds, as it does a large adsorbed molecule, far too high.", "search_for_poses": "Poses of the whole molecule were proposed by the learned potential PET-MAD-S 1.6.0 and another learned potential, from 240 starts and by brief heating. DFT relaxed 7 of the lowest. The bound state is the lowest that stayed whole, of those and of the reactions' own starts, and a lower one may exist.", "search_for_reactions": "The sorts of reaction were chosen by rule, from the molecule's groups and the face's sites. Each was searched with the potential PET-MAD (PET-MAD-S 1.6, learned from r²SCAN without spin), with D3(BJ) added, from many docked starts at a few sites of each kind and from the lowest poses, by climbing from half-made bonds and by driving them. DFT followed the likeliest paths of the likeliest sorts, going by their tops and by how firmly their products are held. A product is its own path's, and a lower one may lie at another site. A saddle has a negative curvature in DFT, and was followed down on both sides. No barrier was searched for between the gas, the bound state and a path's own start. A lower path, or another reaction altogether, may exist.", "warnings": "The optimiser's points go through the program's interface for dynamics, which can warn of a trajectory's energy whenever the search jumps to an unrelated structure. A real change of electronic state at a given structure shows against its single point, and is then listed as a doubt.", "states": "All of these are r²SCAN+rVV10's, unless a key names another method. An atom's number is its place in the cell, and a bonded neighbour is any atom within about 1.3 times the sum of the covalent radii, which at a saddle can be a mere contact. Energies count from the surface before the step, with any arriving gas far away. An imaginary wavenumber is from DFT's curvature along a direction that the optimiser's model gave, so its size is a lower limit. Where a molecule has no bound empty level, its LUMO is a state of its box. A d band's centre is taken from 10 eV below the Fermi level to 5 eV above. The dipole is the whole cell's, and is positive where its positive end is on top. Lists of vibrations hold the other atoms still, and so can give a smaller imaginary one. Positions are those of the molecule and the atoms that hold it, with the vacuum along +z."}, "known_errors": ["This method's transition states missed our check against measurements: r²SCAN+rVV10 put 18 of 19, mostly of small molecules on silicon and metals, lower against the gas than experiments do, and was off by 0.38 eV on average (76% of their mean size, or 3.7 decades in a rate at 250 °C), and rev-vdW-DF2 by 0.30 eV (59%). A second check judged r²SCAN+rVV10's mean errors by pass marks that we fixed beforehand. Its measurements are mostly of small molecules, and its desorptions mostly of weakly bound ones, near 200 K. The 55 free-energy barriers to desorption from metals were 22% off, mostly too high, which passes, but is no better than guessing one value for all (rev-vdW-DF2 was 30% off, mostly too low, and misses). Without Au and Ag r²SCAN+rVV10's error is 32%, which would miss. The 31 on bare oxides and graphite were 18% off, which passes (rev-vdW-DF2 was 29% off, and misses). The 20 prefactors of desorption were 1.5 decades off, mostly too high, which only just passes, but is no better than guessing one value for all. The 16 free-energy barriers to a first reaction on metals were 26% off, mostly too low, which misses (rev-vdW-DF2 was 26% off, mostly too low, and misses). The 14 free-energy barriers to a layer's decomposition on metals were 51% off, mostly too high, which misses, and is no better than guessing one value for all (rev-vdW-DF2 was 50% off, and misses). The worst was four times too high, in a perfect layer that left its fragments no free site, and 3 more layers gave no value. The 10 chances that a precursor reacts at a collision were 4.2 decades off, too high in 8, which misses, and is no better than guessing one value for all (rev-vdW-DF2 was 4.0 decades off, too high in 8, and misses). About half of those references are our estimates from the dose that saturates a face, whereas the calculation is for its best site. The 12 chances that H₂ or CH₄ reacts at a collision with a metal were 1.6 decades off, too high in 12, which passes (rev-vdW-DF2 was 1.0 decades off, too high in 10, and passes). The 43 full layers' densities were 27% off, which misses. On metals the outcome was right for 42 of 43 molecules that react on heating, and 18 of 27 that leave whole, which misses. Another 5 of its slowest cases hadn't ended. No rate was checked for a precursor of Mo, Ru or Hf, on a native oxide, or for any precursor on a layer.", "In r²SCAN+rVV10, 39 bound states moved by 0.02 eV on average (1% of the binding), and by 0.2 eV at most. The tops of 34 fastest reactions moved by 0.11 eV (11% of the barrier): four were lower by 0.1 to 0.5 eV, and three were higher, the worst by 0.8 and 1.2 eV. Once a slower reaction's top fell by 0.5 eV, which made it the fastest. Both searches share their potentials and their rules for sites, so they can miss the same path.", "Outside the rates, energies are electronic ones, extrapolated to no smearing, with no zero-point, thermal or entropy terms and no spin–orbit coupling. They hold for this slab and coverage, and the slab's size wasn't varied for this case.", "The face is one ideal slab, without steps, defects or impurities other than any that its description names, and it carries one such molecule in each cell.", "These are calculated steps on ideal slabs, and no forecast of whether or where a film grows, even where the methods agree. A rule that we built on such steps called 22 of 50 published cases of selective deposition rightly (44%), where always saying “no selectivity” gets 25."], "binding": {"value": {"quantity": "adsorption energy, which is negative where it binds. With its sign turned it's the barrier to desorption, if none lies in the way of adsorption", "eV": {"r²SCAN+rVV10": -1.38, "optB88-vdW": -1.1, "rev-vdW-DF2": -1.06, "RPBE": 0.05}, "agreement": "The slab's 3 methods with dispersion agree on the sign, and span 0.32 eV, or 23% of r²SCAN+rVV10's value. RPBE, without dispersion, has the opposite sign to r²SCAN+rVV10."}, "relaxed_poses_above_the_lowest_in_r²SCAN+rVV10_eV": "0.00, 0.00, 0.00, 0.01, 0.01, 0.01, 0.01. These are the relaxations' own energies, before any search for a lower magnetic state.", "held_by": "2 bonds between its S and the face's Cu", "shortest_distances_Å": {"its S to the face's Cu": 2.25}, "states": {"the surface alone": {"bonded_neighbours_Å": {"Cu61": "Cu41 2.45, Cu49 2.46, Cu50 2.46, Cu52 2.46, Cu53 2.46, Cu70 2.52, Cu64 2.52", "Cu70": "Cu38 2.45, Cu49 2.46, Cu58 2.46, Cu50 2.46, Cu59 2.46, Cu67 2.52, Cu61 2.52"}, "bader_charges_e": {"Cu61": -0.01, "Cu70": 0.0}, "work_function_eV": 4.54, "d_band_centres_from_the_fermi_level_eV": {"Cu61": -2.46, "Cu70": -2.46}, "dipole_e_Å": -0.02}, "the free molecule": {"bonded_neighbours_Å": {"S77": "H87 1.34, C76 1.82"}, "bader_charges_e": {"S77": 0.0}, "homo_lumo_gap_eV": {"r²SCAN+rVV10": 5.37}}, "the bound molecule": {"bonded_neighbours_Å": {"Cu61": "S77 2.32, Cu53 2.46, Cu52 2.47, Cu41 2.48, Cu64 2.50, Cu50 2.52, Cu49 2.54, Cu70 2.59", "Cu70": "S77 2.25, Cu59 2.46, Cu38 2.47, Cu58 2.48, Cu67 2.50, Cu50 2.51, Cu49 2.53, Cu61 2.59", "S77": "H87 1.35, C76 1.83, Cu70 2.25, Cu61 2.32"}, "bader_charges_e": {"Cu61": 0.11, "Cu70": 0.12, "S77": -0.08, "sum over the atoms from the gas": -0.01}, "work_function_eV": 3.5, "dipole_e_Å": 0.58}}, "vibrations": {"method": "r²SCAN+rVV10, harmonic, with imaginary wavenumbers written as negative", "moving_atoms": "C4H10S", "zero_point_energy_less_the_reactants_eV": -0.0, "wavenumbers_per_cm": [3095, 3083, 3055, 3034, 3017, 2971, 2963, 2957, 2954, 2560, 1489, 1479, 1470, 1460, 1430, 1396, 1372, 1332, 1317, 1298, 1246, 1217, 1118, 1095, 1060, 1022, 935, 901, 822, 740, 692, 688, 400, 369, 336, 248, 204, 180, 161, 128, 90, 75, 56, 38, 9]}, "positions_Å": "Cu61 7.59 0.01 12.28; Cu70 5.00 0.02 12.26; C73 2.57 -3.61 15.74; C74 4.06 -3.34 15.68; C75 4.36 -1.90 15.28; C76 5.85 -1.65 15.09; S77 6.22 -0.13 14.15; H78 2.08 -2.97 16.48; H79 2.10 -3.41 14.77; H80 2.36 -4.65 15.99; H81 4.52 -4.01 14.93; H82 4.54 -3.58 16.63; H83 3.85 -1.69 14.33; H84 3.95 -1.20 16.02; H85 6.30 -2.43 14.46; H86 6.41 -1.61 16.03; H87 5.91 0.81 15.07"}, "reactions": [{"sort": "scission of its S–H bond", "equation": "BuSH → SBu* + H*, by S–H scission", "reacting_bonds": {"where_the_path's_search_began": "over one Cu atom", "bonds_to_break": ["S77–H87"], "pairs_that_the_search_drew_together": ["H87–Cu67", "S77–Cu67"]}, "outcome": "One saddle was found on the path. The product has a lower form, which a learned potential found and DFT relaxed, and the way to it wasn't calculated. The reaction energy is that form's.", "values": [{"quantity": "barrier, from the bound molecule to the highest saddle", "eV": {"r²SCAN+rVV10": 0.27, "optB88-vdW": 0.33, "rev-vdW-DF2": 0.3, "RPBE": 0.4}, "agreement": "The slab's 3 methods with dispersion span 0.06 eV, or 22% of r²SCAN+rVV10's value."}, {"quantity": "energy of the highest saddle, from the reactants apart", "eV": {"r²SCAN+rVV10": -1.11, "optB88-vdW": -0.77, "rev-vdW-DF2": -0.76, "RPBE": 0.45}, "agreement": "The slab's 3 methods with dispersion agree on the sign, and span 0.35 eV, or 32% of r²SCAN+rVV10's value. RPBE, without dispersion, has the opposite sign to r²SCAN+rVV10."}, {"quantity": "reaction energy with all the products on the surface, from the reactants apart", "eV": {"r²SCAN+rVV10": -2.27, "optB88-vdW": -1.79, "rev-vdW-DF2": -1.76, "RPBE": -0.56}, "agreement": "The slab's 3 methods with dispersion agree on the sign, and span 0.51 eV, or 22% of r²SCAN+rVV10's value. RPBE, without dispersion, has the same sign as r²SCAN+rVV10."}], "states": [{"state": "the path's start", "is": "a minimum", "energy_eV": -1.37, "lengths_Å": {"S77–H87": 1.35, "H87–Cu67": 3.54, "S77–Cu67": 3.65}, "bonded_neighbours_Å": {"Cu67": "Cu47 2.43, Cu55 2.44, Cu56 2.45, Cu58 2.46, Cu59 2.47, Cu64 2.50, Cu70 2.54", "S77": "H87 1.35, C76 1.83, Cu70 2.27", "H87": "S77 1.35"}, "bader_charges_e": {"Cu67": 0.01, "S77": -0.01, "H87": 0.0, "sum over the atoms from the gas": 0.03}, "work_function_eV": 3.6, "dipole_e_Å": 0.53, "other_bonds_since_the_reactants": "Cu70–S77 formed"}, {"state": "the saddle", "is": "a saddle", "energy_eV": -1.11, "lengths_Å": {"S77–H87": 1.77, "H87–Cu67": 1.56, "S77–Cu67": 2.32}, "imaginary_wavenumber_per_cm": 946, "bonded_neighbours_Å": {"Cu67": "H87 1.56, S77 2.32, Cu47 2.45, Cu64 2.46, Cu55 2.46, Cu56 2.47, Cu58 2.51, Cu59 2.51, Cu70 2.53", "S77": "C76 1.84, Cu70 2.29, Cu67 2.32", "H87": "Cu67 1.56"}, "bader_charges_e": {"Cu67": 0.12, "S77": -0.23, "H87": -0.03, "sum over the atoms from the gas": -0.23}, "work_function_eV": 3.96, "dipole_e_Å": 0.3, "other_bonds_since_the_reactants": "Cu70–S77 formed"}, {"state": "the path's end", "is": "a minimum", "energy_eV": -2.08, "lengths_Å": {"S77–H87": 3.03, "H87–Cu67": 1.65, "S77–Cu67": 2.3}, "bonded_neighbours_Å": {"Cu67": "H87 1.65, S77 2.30, Cu64 2.50, Cu55 2.54, Cu58 2.58, Cu70 2.59, Cu56 2.59, Cu59 2.63, Cu47 2.65", "S77": "C76 1.84, Cu70 2.19, Cu67 2.30", "H87": "Cu64 1.59, Cu67 1.65"}, "bader_charges_e": {"Cu67": 0.28, "S77": -0.38, "H87": -0.27, "sum over the atoms from the gas": -0.66}, "work_function_eV": 4.28, "dipole_e_Å": 0.1, "other_bonds_since_the_reactants": "Cu64–H87 and Cu70–S77 formed"}, {"state": "the settled product", "bonded_neighbours_Å": {"Cu67": "S77 2.23, Cu56 2.48, Cu59 2.50, Cu55 2.51, Cu47 2.52, Cu64 2.53, Cu70 2.55, Cu58 2.60", "S77": "C76 1.84, Cu70 2.23, Cu67 2.23", "H87": "Cu69 1.68, Cu66 1.69"}, "bader_charges_e": {"Cu67": 0.17, "S77": -0.39, "H87": -0.3}, "work_function_eV": 4.23, "dipole_e_Å": 0.14}], "vibrations_at_its_top": {"method": "r²SCAN+rVV10, harmonic, with imaginary wavenumbers written as negative", "moving_atoms": "C4H10S", "zero_point_energy_less_the_reactants_eV": -0.11, "wavenumbers_per_cm": [3098, 3065, 3057, 3038, 3021, 2977, 2955, 2916, 2900, 1567, 1487, 1478, 1469, 1457, 1429, 1394, 1369, 1325, 1310, 1290, 1230, 1213, 1109, 1073, 1060, 1021, 910, 903, 766, 722, 694, 537, 405, 338, 253, 240, 194, 171, 128, 101, 66, 57, 38, 27, -947]}, "positions_Å": {"the saddle": "Cu67 2.49 -0.01 12.22; Cu70 5.02 -0.01 12.33; C73 0.72 4.09 15.67; C74 2.14 3.60 15.46; C75 2.20 2.10 15.20; C76 3.60 1.64 14.85; S77 3.69 -0.08 14.20; H78 0.10 3.86 14.79; H79 0.26 3.61 16.53; H80 0.68 5.17 15.81; H81 2.77 3.86 16.32; H82 2.58 4.12 14.59; H83 1.82 1.54 16.06; H84 1.53 1.87 14.36; H85 4.27 1.66 15.71; H86 4.03 2.29 14.07; H87 2.00 -0.16 13.70", "the settled product": "Cu66 0.00 -3.57 12.24; Cu67 2.51 0.08 12.33; Cu69 2.52 -3.59 12.24; Cu70 5.06 -0.01 12.31; C73 1.62 4.66 15.63; C74 2.92 3.87 15.56; C75 2.70 2.46 15.02; C76 4.00 1.70 14.85; S77 3.80 0.01 14.15; H78 1.16 4.75 14.64; H79 0.89 4.17 16.29; H80 1.78 5.67 16.01; H81 3.39 3.82 16.54; H82 3.63 4.40 14.90; H83 2.01 1.90 15.66; H84 2.19 2.52 14.04; H85 4.50 1.56 15.81; H86 4.69 2.26 14.20; H87 1.27 -2.62 12.82"}}, {"sort": "scission of its C–S bond", "equation": "BuSH → SH* + C₄H₉*", "reacting_bonds": {"where_the_path's_search_began": "with the molecule's C brought to a Cu atom bonded to eleven Cu, and its S to a Cu atom bonded to eleven Cu", "bonds_to_break": ["C76–S77"], "pairs_that_the_search_drew_together": ["C76–Cu57", "S77–Cu54"]}, "outcome": "One saddle was found on the path.", "values": [{"quantity": "barrier, from the bound molecule to the highest saddle", "eV": {"r²SCAN+rVV10": 1.06, "optB88-vdW": 1.03, "rev-vdW-DF2": 1.04, "RPBE": 1.16}, "agreement": "The slab's 3 methods with dispersion span 0.03 eV, or 3% of r²SCAN+rVV10's value."}, {"quantity": "energy of the highest saddle, from the reactants apart", "eV": {"r²SCAN+rVV10": -0.32, "optB88-vdW": -0.07, "rev-vdW-DF2": -0.02, "RPBE": 1.21}, "agreement": "The slab's 3 methods with dispersion agree on the sign, and span 0.30 eV, or 94% of r²SCAN+rVV10's value. RPBE, without dispersion, has the opposite sign to r²SCAN+rVV10."}, {"quantity": "reaction energy with all the products on the surface, from the reactants apart", "eV": {"r²SCAN+rVV10": -2.13, "optB88-vdW": -1.65, "rev-vdW-DF2": -1.59, "RPBE": -0.34}, "agreement": "The slab's 3 methods with dispersion agree on the sign, and span 0.54 eV, or 25% of r²SCAN+rVV10's value. RPBE, without dispersion, has the same sign as r²SCAN+rVV10."}], "states": [{"state": "the saddle", "is": "a saddle", "energy_eV": -0.32, "lengths_Å": {"C76–S77": 2.39, "C76–Cu57": 3.86, "S77–Cu54": 3.61}, "imaginary_wavenumber_per_cm": 387, "bonded_neighbours_Å": {"Cu54": "11 Cu at 2.46 to 2.59", "Cu57": "11 Cu at 2.46 to 2.55", "C76": "H86 1.09, H85 1.11, C75 1.49, Cu66 2.35", "S77": "H87 1.35, Cu63 2.20, Cu66 2.28"}, "bader_charges_e": {"Cu54": -0.02, "Cu57": -0.03, "C76": -0.12, "S77": -0.2, "sum over the atoms from the gas": -0.23}, "work_function_eV": 3.85, "dipole_e_Å": 0.37, "other_bonds_since_the_reactants": "Cu63–S77, Cu66–C76 and Cu66–S77 formed"}, {"state": "the path's end", "is": "a minimum", "energy_eV": -2.13, "lengths_Å": {"C76–S77": 5.03, "C76–Cu57": 4.23, "S77–Cu54": 3.55}, "bonded_neighbours_Å": {"Cu54": "11 Cu at 2.46 to 2.54", "Cu57": "11 Cu at 2.47 to 2.56", "C76": "H85 1.10, H86 1.11, C75 1.53, Cu72 2.09, Cu69 2.11", "S77": "H87 1.35, Cu63 2.25, Cu66 2.25"}, "bader_charges_e": {"Cu54": -0.01, "Cu57": -0.02, "C76": -0.33, "S77": -0.37, "sum over the atoms from the gas": -0.72}, "work_function_eV": 4.26, "dipole_e_Å": 0.11, "other_bonds_since_the_reactants": "Cu63–S77, Cu66–S77, Cu69–C76 and Cu72–C76 formed"}]}], "other_sorts_that_were_searched": [{"sort": "scission of one of its C–H bonds", "equation": "BuSH → C₄H₉S* + H*, by C–H scission", "outcome": "The potential ranked it behind those above, so DFT didn't follow it."}], "rates": {"about": "Rates are by transition-state theory, from each named method's energies on r²SCAN+rVV10's structures, with a value for each temperature. The spread is the range of the methods' logarithms. rev-vdW-DF2 and optB88-vdW are close kin, so their agreement shows little. Gases are ideal, with their translation, rigid rotation, symmetry number and spin. Calculated vibrations are r²SCAN+rVV10's harmonic ones, of the whole molecule and of the surface's light atoms that it engages. A small imaginary one counts as real, and any under 50 cm⁻¹ is raised to that. Estimated vibrations come from a rule of ours, which turns a gas's rigid motions into soft vibrations and is fitted to calculated ones, so their prefactors are only typical ones. On 919 calculated states, most of them outside that fit, it misses the free energy's thermal part by 12% on average (about 13-fold in a rate at 280 °C), and by far more with bulky ligands, so it's shifted to match a like calculated state where there is one. Every site is taken to cover 0.2 nm², to match the calculated one, to ignore its neighbours and to trap each molecule that strikes it while it's empty. Desorption follows from that by detailed balance. “At once” marks a constant over kT/h, about 10¹³ s⁻¹, where this theory fails and no spread is given. A reaction's rate is how fast an unreacted site is converted for good, if that were its only reaction. A product can fall back until its by-product leaves, or until a further step uses it up, which is assumed to take a second. Only the time that a site spends unreacted is counted, so a rate can exceed that step's. An H atom that splits off an arriving molecule on a metal is assumed not to return. The rate includes the wait for a molecule, so it can't exceed the collisions, and methods that all reach that limit may still differ on the barrier. Tunnelling, other conformers and a weakly bound molecule's free gliding are left out, so the spread isn't the whole error. These are single steps on an ideal face, and not rates of growth.", "celsius": [150, 250, 350, 450], "gas_pressure_Pa": 10, "log10_collisions_with_a_site_per_second": [4.4, 4.4, 4.3, 4.3], "the_whole_molecule": {"vibrations": "calculated", "entropy_of_adsorption_J_per_mol_K_at_250_C_and_1_bar": -177, "desorption": {"log10_prefactor_per_second_at_250_C": 17.4, "arrhenius_activation_energy_eV_at_250_C": {"r²SCAN+rVV10": 1.31, "rev-vdW-DF2": 0.98, "optB88-vdW": 1.03}, "log10_rate_constant_per_second": {"r²SCAN+rVV10": [1.8, 4.8, 6.8, 8.2], "rev-vdW-DF2": [5.7, 8.0, 9.5, 10.5], "optB88-vdW": [5.2, 7.5, 9.1, 10.2], "spread": [3.9, 3.2, 2.7, 2.3]}}, "log10_share_of_sites_taken_if_it_did_not_react": {"r²SCAN+rVV10": [0.0, -0.6, -2.5, -3.9], "rev-vdW-DF2": [-1.3, -3.6, -5.1, -6.2], "optB88-vdW": [-0.8, -3.1, -4.7, -5.9], "spread": [1.3, 3.0, 2.6, 2.3]}}, "reactions": [{"equation": "BuSH → SBu* + H*, by S–H scission", "note": "By r²SCAN+rVV10 at 450 °C its H could return within a second, so its rate holds only if that H is carried off.", "vibrations": "calculated", "over_its_transition_state_from_the_bound_molecule": {"log10_prefactor_per_second_at_250_C": 13.0, "arrhenius_activation_energy_eV_at_250_C": {"r²SCAN+rVV10": 0.19, "rev-vdW-DF2": 0.22, "optB88-vdW": 0.25}, "log10_rate_constant_per_second": {"r²SCAN+rVV10": [10.8, 11.2, 11.5, 11.7], "rev-vdW-DF2": [10.5, 10.9, 11.3, 11.5], "optB88-vdW": [10.1, 10.7, 11.1, 11.3], "spread": [0.7, 0.5, 0.4, 0.4]}}, "log10_reverse_rate_constant_per_second": {"r²SCAN+rVV10": [-0.3, 2.3, 4.1, 5.5], "rev-vdW-DF2": [1.6, 3.9, 5.5, 6.6], "optB88-vdW": [1.4, 3.7, 5.3, 6.4], "spread": [1.9, 1.6, 1.4, 1.1]}, "log10_chance_that_a_colliding_molecule_reacts_before_it_leaves": {"r²SCAN+rVV10": [0.0, 0.0, 0.0, 0.0], "rev-vdW-DF2": [0.0, 0.0, 0.0, 0.0], "optB88-vdW": [0.0, 0.0, 0.0, 0.0], "spread": [0.0, 0.0, 0.0, 0.0]}, "log10_rate_per_site_per_second_if_it_were_the_only_reaction": {"r²SCAN+rVV10": [4.4, 4.4, 4.3, 4.3], "rev-vdW-DF2": [4.4, 4.4, 4.3, 4.3], "optB88-vdW": [4.4, 4.4, 4.3, 4.3], "spread": [0.0, 0.0, 0.0, 0.0]}}, {"equation": "BuSH → SH* + C₄H₉*", "note": "By r²SCAN+rVV10 at 450 °C its product mostly falls back, so its rate rests on the assumed further step, and would be higher if that is quicker, as when its parts move apart on the metal or one of them desorbs.", "vibrations": "calculated and estimated", "over_its_transition_state_from_the_bound_molecule": {"log10_prefactor_per_second_at_250_C": 13.0, "log10_rate_constant_per_second": {"r²SCAN+rVV10": [0.7, 3.1, 4.7, 5.8], "rev-vdW-DF2": [1.0, 3.3, 4.9, 6.0], "optB88-vdW": [1.1, 3.4, 5.0, 6.1], "spread": [0.4, 0.3, 0.3, 0.3]}}, "log10_rate_per_site_per_second_if_it_were_the_only_reaction": {"r²SCAN+rVV10": [0.7, 2.5, 2.2, 1.0], "rev-vdW-DF2": [-0.3, -0.3, -1.1, -2.7], "optB88-vdW": [0.3, 0.2, -0.6, -2.3], "spread": [1.0, 2.8, 3.3, 3.7]}}]}, "run_times": ["placing of the adsorbate's starts, by geometry alone: 3 s on 4 vCPUs (Intel Xeon).", "relaxations with a learned potential, and not DFT, 2 runs (87 atoms): 2 to 35 s each on one shared H100.", "anneals by molecular dynamics, and relaxations with a learned potential, and not DFT, 3 runs (87 atoms): 22 to 67 s each on one shared H100.", "search for poses with the learned potential PET-MAD-S 1.6.0 and D3 (87 atoms): 674 s on 16 vCPUs (Intel Xeon).", "r²SCAN+rVV10 relaxation, with the learned potential PET-MAD choosing the steps, 9 runs (72 to 87 atoms): 60 to 369 s each on 32 vCPUs (AMD EPYC, Intel Xeon).", "r²SCAN+rVV10 single point, with a search for lower electronic states, 9 runs (72 to 87 atoms): 340 to 856 s each on 32 vCPUs (AMD EPYC).", "r²SCAN+rVV10 relaxation of a molecule in the DFT code, with the learned potential PET-MAD choosing the steps (15 atoms): 24 s on 8 vCPUs (AMD EPYC).", "r²SCAN+rVV10 single point of a molecule in the DFT code, with a search for lower electronic states (15 atoms): 36 s on 8 vCPUs (AMD EPYC).", "search for the step's paths with the learned potential PET-MAD and D3(BJ), 3 runs (87 atoms): 1,901 to 4,111 s each on 16 vCPUs (AMD EPYC).", "r²SCAN+rVV10 search for saddles and their ends in the DFT code, with the learned potential PET-MAD choosing the steps, 2 runs (87 atoms): 2,977 to 3,265 s each on 32 vCPUs (AMD EPYC, Intel Xeon).", "rev-vdW-DF2 single point, with a search for lower electronic states, 3 runs (72 to 87 atoms): 205 to 273 s each on 32 vCPUs (AMD EPYC).", "optB88-vdW single point, with a search for lower electronic states, 3 runs (72 to 87 atoms): 208 to 243 s each on 32 vCPUs (AMD EPYC).", "RPBE single point, with a search for lower electronic states, 3 runs (72 to 87 atoms): 179 to 236 s each on 32 vCPUs (AMD EPYC).", "rev-vdW-DF2 single point of a molecule in the DFT code, with a search for lower electronic states (15 atoms): 18 s on 8 vCPUs (AMD EPYC).", "optB88-vdW single point of a molecule in the DFT code, with a search for lower electronic states (15 atoms): 19 s on 8 vCPUs (AMD EPYC).", "RPBE single point of a molecule in the DFT code, with a search for lower electronic states (15 atoms): 11 s on 8 vCPUs (AMD EPYC).", "rev-vdW-DF2 single points on 3 structures in the DFT code, with a search for lower electronic states, 2 runs (87 atoms): 749 to 823 s each on 32 vCPUs (AMD EPYC).", "optB88-vdW single points on 3 structures in the DFT code, with a search for lower electronic states, 2 runs (87 atoms): 809 to 943 s each on 32 vCPUs (AMD EPYC).", "RPBE single points on 3 structures in the DFT code, with a search for lower electronic states, 2 runs (87 atoms): 737 to 992 s each on 32 vCPUs (AMD EPYC).", "r²SCAN+rVV10 force constants by finite differences in the DFT code, 6 runs (87 atoms): 1,297 to 1,793 s each on 32 vCPUs (AMD EPYC).", "r²SCAN+rVV10 force constants by finite differences in the DFT code (15 atoms): 335 s on 8 vCPUs (AMD EPYC)."]}